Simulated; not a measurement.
{"formula": "Ca2NiAs2", "space_group": "C2/m", "property": "plasma frequency and Fermi velocity", "method": {"name": "r²SCAN", "program": "The DFT code and BoltzTraP2 26.3.1", "known_error": "In our tests on 28 metals, its plasma frequencies missed the measured ones by 13% in the median and were mostly too high, most of all in the magnets Fe and FeSn, at 1.7 and 2.6 times the measured."}, "notes": ["BoltzTraP2 interpolated the bands from 2017 irreducible k-points. The sums over the Fermi surface are at 300 K, without spin–orbit coupling. The plasma frequency is Drude's, unscreened. All electrons are taken to have one mean free path λ, which isn't calculated. Correlations that make electrons heavier are left out."], "structure": {"cell": {"a": 10.926, "b": 3.968, "c": 10.607, "beta": 110.46}, "sites": [["Ca", "4i", 0.0857, 0, 0.4], ["Ca", "4i", 0.308, 0, 0.8599], ["Ni", "4i", 0.4241, 0, 0.183], ["As", "4i", 0.046, 0, 0.9058], ["As", "4i", 0.3433, 0, 0.355]], "relaxed_in": "r²SCAN", "starting_structure": "a calculated one from the Alexandria database"}, "values": {"plasma_frequency_eV": 2.6, "rms_fermi_velocity_1e5_m_per_s": 3.54, "resistivity_times_mean_free_path_1e-16_ohm_m2": 28.8, "lowest_plasma_frequency_eV": 1.05, "highest_plasma_frequency_eV": 3.88, "resistivity_times_mean_free_path_along_best_axis_1e-16_ohm_m2": 15.4, "resistivity_times_mean_free_path_along_worst_axis_1e-16_ohm_m2": 123}, "ground_state": {"method": "r²SCAN", "program": "dft", "energy_above_hull_meV_per_atom": 50, "magnetic_order": "none"}, "notes_on_the_results": {"notes": ["The plasma frequency is 3.88 eV along b, 2.03 at 7° from a and 1.05 at 7° from the normal to the ab plane, with a root mean square of 2.60. On their own k-mesh, these sums have 0.44 states per eV and atom at the Fermi level.", "The resistivity times λ is 15.4 × 10⁻¹⁶ Ω m² along b, 32.1 at 4° from a and 123 at 4° from the normal to the ab plane, with a harmonic mean of 28.8."]}, "run_times": {"this_property": ["r²SCAN single point with band energies, 8 runs (10 atoms, 240 k-points): from 15 s (bands at 111 k-points) to 41 s (bands at 1,009 k-points) on 16 vCPUs (AMD EPYC), summing to 3.5 min.", "BoltzTraP2, band interpolation and Boltzmann transport, 4 runs (10 atoms, 5 bands): from 3 s (111 irreducible k-points) to 13 s (2,017 irreducible k-points) on 4 vCPUs (AMD EPYC), summing to 24 s.", "Together these used 58 vCPU-minutes."]}}